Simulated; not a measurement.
{"material": "amorphous Ti₀.₈Zr₀.₂O₂ on Si₃Ge", "family": "amorphous insulators on silicon, germanium and other cubic channels", "design": {"channel": "Si3Ge", "host": "Ti", "guest": "Zr", "share": 0.2, "nitrogen": 0}, "what": "one cell of amorphous Ti₀.₈Zr₀.₂O₂", "formula": "Ti28Zr7O70", "method": "Quenched from the melt with the learned potential PET-MAD, which also gave the vibrations, and relaxed with its cell in r²SCAN (our DFT code). The gap with vibrations is from one snapshot, so its difference from the gap at rest is noisy. A gap is at Γ. It passes over one filled level for every 20 anions, and up to as many empty ones that are spread over fewer than ten atoms. The number of empty levels that are passed over is 1 in r²SCAN, 0 in HSE06, and in dielectric-dependent PBE0 0 at rest and 2 in the snapshot. So those four gaps may not all end on the same level. With no empty level passed over in each, and the same filled ones, the gaps would be 3.41, 4.62, 5.01 and 4.50 eV. Our DFT code is version 0.2.0, and VASP is version 6.6.1, in our patched build r10. PET-MAD gives forces in two ways, as the gradient of its energy and by a quicker direct prediction, which needn't agree with it. This cell was quenched with the gradient, and the glasses in the method's own check against measurements with the direct forces. The optical permittivity is from r²SCAN in VASP.", "check_against_measurements": {"summary": "This method failed its check, against internal photoemission from one group on 12 channels and photoemission from seven groups on silicon. Between channels, a change in the insulator's conduction edge over the channel's valence edge was 0.68 eV off (root mean square), where 0.5 was allowed and predicting no change gives 0.70. A change of insulator was 0.69 eV off for electrons, against 0.64, and 0.87 for holes, against 0.92. Without silica, both were about twice as far off as predicting no change. Against internal photoemission, the conduction edges of insulators other than silica lay 0.5 eV too low on silicon, on average, and 0.5 eV too high on germanium. Barriers for holes were 0.7 eV too high on average, and Al₂O₃'s and HfO₂'s on silicon 0.9 to 2.3 eV too high. Nine of the alloy channels weren't compared, SiGe among them. The channel's gap, which the barrier for electrons subtracts, is unchecked, as are the density, the permittivity and the bonds.", "properties": {}}, "caveats": ["By our own rule, a cell is partly crystallised if its cations' strongest Bragg peak is over half a perfect crystal's. Glassy ones have 0.15 to 0.4 of it, and some lie between.", "The hybrid's gaps of these glasses can miss those of real films by about 2 eV either way. Silica's is 9.9 eV against a measured 8.9 (Afanas'ev and Stesmans, 2000)."], "quench_ps": 13.8, "partly_crystallised": false, "density_g_cm3": 3.743, "optical_permittivity_zz": 4.737, "gap_ev": {"r2scan": 3.52, "hse06": 4.622, "dielectric_dependent_pbe0": 5.012, "dielectric_dependent_pbe0_with_vibrations": 4.741}, "cations": {"Ti": {"anions_around": 5.321, "median_bond_angstrom": 1.935}, "Zr": {"anions_around": 6.714, "median_bond_angstrom": 2.134}}, "largest_force_left_ev_angstrom": 0.026, "structure_from_learned_potential": {"lattice_angstrom": [[11.325, 0.0, 0.0], [0.0, 11.325, 0.0], [0.0, 0.0, 11.325]], "sites_fractional": [["Ti", 0.7481, 0.9328, 0.8524], ["O", 0.3705, 0.0712, 0.641], ["O", 0.223, 0.1018, 0.8945], ["Ti", 0.3686, 0.0103, 0.4832], ["O", 0.0248, 0.7937, 0.9826], ["O", 0.3968, 0.2764, 0.0174], ["O", 0.1008, 0.7372, 0.5786], ["O", 0.765, 0.0871, 0.7626], ["O", 0.9917, 0.5221, 0.9442], ["O", 0.6003, 0.2382, 0.8481], ["O", 0.8269, 0.6002, 0.0681], ["O", 0.3087, 0.3765, 0.5105], ["O", 0.6214, 0.3743, 0.1137], ["O", 0.189, 0.6317, 0.7703], ["Zr", 0.1636, 0.8189, 0.4305], ["Ti", 0.1176, 0.3461, 0.5555], ["Zr", 0.7355, 0.2644, 0.1835], ["O", 0.9023, 0.9271, 0.1605], ["Ti", 0.7992, 0.6015, 0.4433], ["Ti", 0.9336, 0.5364, 0.1699], ["O", 0.3535, 0.2677, 0.7864], ["Ti", 0.0324, 0.8253, 0.1386], ["Ti", 0.9826, 0.8367, 0.8311], ["O", 0.6179, 0.8854, 0.7684], ["O", 0.3243, 0.6747, 0.5725], ["O", 0.8047, 0.7814, 0.8937], ["O", 0.9174, 0.9818, 0.9066], ["Ti", 0.6753, 0.2112, 0.7101], ["O", 0.8857, 0.3699, 0.2051], ["O", 0.5122, 0.3992, 0.7043], ["O", 0.7142, 0.2424, 0.3706], ["O", 0.1275, 0.2848, 0.3894], ["Ti", 0.4947, 0.6594, 0.549], ["Ti", 0.037, 0.5937, 0.6455], ["O", 0.7388, 0.3595, 0.6595], ["Zr", 0.0501, 0.2811, 0.2262], ["O", 0.9585, 0.3232, 0.5318], ["O", 0.0569, 0.6679, 0.1735], ["O", 0.5145, 0.8008, 0.4853], ["Ti", 0.4707, 0.3336, 0.8646], ["Ti", 0.3138, 0.8882, 0.1766], ["O", 0.0289, 0.8644, 0.3291], ["Ti", 0.8039, 0.3248, 0.5081], ["Ti", 0.2261, 0.2219, 0.9998], ["Ti", 0.5807, 0.9852, 0.121], ["Zr", 0.9287, 0.0729, 0.0538], ["O", 0.0722, 0.4453, 0.7202], ["Ti", 0.2963, 0.293, 0.3359], ["O", 0.1956, 0.224, 0.6308], ["O", 0.7497, 0.987, 0.3895], ["Zr", 0.1991, 0.0568, 0.7253], ["Ti", 0.6572, 0.1185, 0.4501], ["Ti", 0.8503, 0.6234, 0.908], ["Ti", 0.1271, 0.4971, 0.8753], ["O", 0.2247, 0.6698, 0.3535], ["O", 0.1289, 0.8836, 0.77], ["O", 0.2334, 0.9277, 0.5586], ["O", 0.162, 0.9223, 0.1353], ["O", 0.4523, 0.5528, 0.4411], ["O", 0.6294, 0.1134, 0.1962], ["O", 0.4499, 0.3063, 0.2776], ["O", 0.7546, 0.4472, 0.4248], ["O", 0.0871, 0.4502, 0.1701], ["O", 0.7313, 0.746, 0.403], ["O", 0.4696, 0.4856, 0.93], ["O", 0.1756, 0.3498, 0.9289], ["O", 0.3214, 0.735, 0.1371], ["O", 0.7802, 0.1529, 0.5602], ["Ti", 0.3985, 0.6076, 0.006], ["O", 0.134, 0.511, 0.522], ["O", 0.7355, 0.5446, 0.8272], ["O", 0.566, 0.1905, 0.5835], ["O", 0.5904, 0.8622, 0.2275], ["O", 0.2681, 0.4586, 0.3129], ["O", 0.5183, 0.6426, 0.7224], ["O", 0.3059, 0.9139, 0.3441], ["O", 0.9023, 0.5912, 0.5632], ["O", 0.6563, 0.5873, 0.5679], ["O", 0.674, 0.9722, 0.9893], ["O", 0.4058, 0.5251, 0.149], ["O", 0.2354, 0.2512, 0.19], ["O", 0.4186, 0.9835, 0.1026], ["O", 0.8766, 0.8971, 0.7033], ["Ti", 0.6281, 0.8619, 0.3809], ["Ti", 0.4661, 0.372, 0.1356], ["O", 0.8913, 0.5912, 0.3108], ["O", 0.8075, 0.1897, 0.0448], ["O", 0.2391, 0.5741, 0.9917], ["O", 0.3616, 0.8363, 0.758], ["Ti", 0.5029, 0.7821, 0.806], ["O", 0.34, 0.1587, 0.4358], ["Ti", 0.2316, 0.7611, 0.6933], ["Ti", 0.9143, 0.9905, 0.3409], ["Zr", 0.2171, 0.5795, 0.1883], ["Ti", 0.6375, 0.5085, 0.705], ["O", 0.4869, 0.7345, 0.9564], ["O", 0.0259, 0.0961, 0.7098], ["O", 0.9352, 0.1326, 0.26], ["O", 0.9604, 0.017, 0.4882], ["Ti", 0.8976, 0.0427, 0.6433], ["O", 0.9629, 0.6765, 0.7784], ["O", 0.5303, 0.0118, 0.4327], ["Zr", 0.3887, 0.2548, 0.6146], ["Ti", 0.2896, 0.5446, 0.4558], ["O", 0.0692, 0.1837, 0.0671]]}, "structure_after_r2scan": {"lattice_angstrom": [[11.034, 0.179, -0.008], [0.179, 11.203, -0.288], [-0.008, -0.288, 11.131]], "sites_fractional": [["Ti", 0.7471, 0.9225, 0.815], ["O", 0.4047, 0.0678, 0.6274], ["O", 0.235, 0.1026, 0.9125], ["Ti", 0.384, 0.9957, 0.4774], ["O", 0.9932, 0.76, 0.9848], ["O", 0.3849, 0.3219, 0.0251], ["O", 0.1113, 0.7382, 0.6035], ["O", 0.7769, 0.0817, 0.7492], ["O", 0.9589, 0.492, 0.9604], ["O", 0.6227, 0.2504, 0.8841], ["O", 0.8011, 0.6116, 0.077], ["O", 0.3341, 0.3875, 0.5122], ["O", 0.6084, 0.4037, 0.1062], ["O", 0.2663, 0.6597, 0.81], ["Zr", 0.152, 0.8306, 0.4515], ["Ti", 0.1459, 0.3531, 0.5558], ["Zr", 0.6972, 0.2617, 0.1784], ["O", 0.8924, 0.9183, 0.1675], ["Ti", 0.7678, 0.5811, 0.4605], ["Ti", 0.9059, 0.5255, 0.1758], ["O", 0.3856, 0.2338, 0.7898], ["Ti", 0.0329, 0.8072, 0.1348], ["Ti", 0.9891, 0.827, 0.8328], ["O", 0.6274, 0.8818, 0.7158], ["O", 0.3358, 0.6816, 0.573], ["O", 0.7958, 0.7738, 0.8679], ["O", 0.9174, 0.9692, 0.9118], ["Ti", 0.6902, 0.2228, 0.734], ["O", 0.867, 0.3606, 0.2096], ["O", 0.5381, 0.3753, 0.7095], ["O", 0.7198, 0.2153, 0.3563], ["O", 0.1571, 0.291, 0.3906], ["Ti", 0.5135, 0.6862, 0.5417], ["Ti", 0.038, 0.5937, 0.6324], ["O", 0.7938, 0.3278, 0.6822], ["Zr", 0.0445, 0.2812, 0.2419], ["O", 0.9803, 0.3338, 0.5148], ["O", 0.0243, 0.6533, 0.1829], ["O", 0.4723, 0.8383, 0.4712], ["Ti", 0.4779, 0.3303, 0.8783], ["Ti", 0.2584, 0.9229, 0.1762], ["O", 0.041, 0.849, 0.31], ["Ti", 0.8265, 0.3047, 0.5198], ["Ti", 0.2173, 0.2323, 0.0092], ["Ti", 0.5528, 0.9641, 0.0972], ["Zr", 0.9438, 0.0622, 0.0647], ["O", 0.0943, 0.4496, 0.7083], ["Ti", 0.322, 0.2817, 0.329], ["O", 0.2243, 0.2279, 0.6312], ["O", 0.761, 0.95, 0.3881], ["Zr", 0.2386, 0.0656, 0.7333], ["Ti", 0.682, 0.1019, 0.4503], ["Ti", 0.8449, 0.623, 0.9238], ["Ti", 0.0982, 0.4912, 0.8813], ["O", 0.2224, 0.6722, 0.359], ["O", 0.1369, 0.8798, 0.7935], ["O", 0.2461, 0.931, 0.5748], ["O", 0.1146, 0.9693, 0.1142], ["O", 0.4726, 0.5753, 0.429], ["O", 0.6012, 0.1015, 0.1529], ["O", 0.4806, 0.3059, 0.2665], ["O", 0.7431, 0.4228, 0.4485], ["O", 0.0779, 0.4463, 0.1931], ["O", 0.6643, 0.7216, 0.4398], ["O", 0.4645, 0.5062, 0.8828], ["O", 0.1646, 0.3443, 0.9111], ["O", 0.2189, 0.769, 0.1403], ["O", 0.8358, 0.1294, 0.5296], ["Ti", 0.3643, 0.6223, 0.9552], ["O", 0.1461, 0.5179, 0.5108], ["O", 0.7225, 0.5431, 0.8397], ["O", 0.6052, 0.1851, 0.5853], ["O", 0.5882, 0.8496, 0.2098], ["O", 0.3057, 0.4583, 0.2897], ["O", 0.5047, 0.688, 0.7316], ["O", 0.2726, 0.9379, 0.3454], ["O", 0.894, 0.6008, 0.5618], ["O", 0.6408, 0.5749, 0.5977], ["O", 0.6104, 0.936, 0.9366], ["O", 0.3874, 0.5716, 0.1163], ["O", 0.2442, 0.2292, 0.1905], ["O", 0.3874, 0.9781, 0.1017], ["O", 0.8911, 0.8828, 0.699], ["Ti", 0.6136, 0.8596, 0.367], ["Ti", 0.454, 0.4162, 0.1519], ["O", 0.8437, 0.5853, 0.3156], ["O", 0.803, 0.1692, 0.0666], ["O", 0.1984, 0.5679, 0.9949], ["O", 0.3648, 0.8972, 0.7744], ["Ti", 0.5062, 0.8342, 0.8262], ["O", 0.3697, 0.1622, 0.4317], ["Ti", 0.2569, 0.7744, 0.7106], ["Ti", 0.9241, 0.9734, 0.3353], ["Zr", 0.2026, 0.5821, 0.188], ["Ti", 0.5927, 0.5363, 0.7473], ["O", 0.4527, 0.755, 0.9608], ["O", 0.0552, 0.0897, 0.7052], ["O", 0.9634, 0.116, 0.2776], ["O", 0.0007, 0.9576, 0.4939], ["Ti", 0.9285, 0.0283, 0.6365], ["O", 0.9959, 0.6463, 0.7931], ["O", 0.5453, 0.0192, 0.4048], ["Zr", 0.417, 0.2536, 0.6073], ["Ti", 0.3068, 0.5537, 0.449], ["O", 0.0564, 0.2077, 0.0685]]}, "run_times": ["r²SCAN and HSE06 on the channel's crystal in our DFT code (8 atoms): 120 s on 16 vCPUs (Intel Xeon).", "melt and quench of the insulator on the channel with PET-MAD, 10 runs (224 atoms): 690 to 1,051 s each on 16 vCPUs (AMD EPYC, Intel Xeon).", "r²SCAN relaxation of the stack in our DFT code, 10 runs (224 atoms): 220 to 467 s each on 16 vCPUs (AMD EPYC, Intel Xeon).", "melt, quench and vibrations of the glass with PET-MAD, on its energy's gradient, 6 runs (105 atoms): 2,030 to 4,147 s each on 4 vCPUs (AMD EPYC, Intel Xeon).", "r²SCAN relaxation of the glass in our DFT code, 6 runs (105 atoms): 152 to 513 s each on 16 vCPUs (AMD EPYC, Intel Xeon).", "levels of the glass in our DFT code, once with HSE06 and twice with dielectric-dependent PBE0, 6 runs (105 atoms): 256 to 334 s each on 16 vCPUs (AMD EPYC)."]}